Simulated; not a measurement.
{"title": "A matched pair for the selective deposition of Mo: Mo(MeCp)(CO)₂(NO), with BuSH as the inhibitor, on TiN(100) and on SiO₂", "precursor": "Mo(MeCp)(CO)₂(NO) [dicarbonyl(methylcyclopentadienyl)(nitrosyl)molybdenum]", "inhibitor": "BuSH [butanethiol]", "co-reactant": "H₂ [hydrogen]", "series": ["Selective deposition: each precursor, after BuSH [butanethiol], on two surfaces. The first is bare TiN(100), and the second is amorphous SiO₂ with 4.1 OH per nm²", "Selective deposition: Mo(MeCp)(CO)₂(NO) [dicarbonyl(methylcyclopentadienyl)(nitrosyl)molybdenum], after each inhibitor, on two surfaces. The first is bare TiN(100), and the second is amorphous SiO₂ with 4.1 OH per nm²"], "method": "Plane-wave PAW DFT, on periodic slabs. Learned potentials quenched any glass and proposed the poses and paths, and r²SCAN+rVV10 refined the lowest, so it gives the structures, bond lengths and charges. The other functionals' energies are single points on those structures, with hybrids only where the slab has a gap. A lower pose or path may exist, and only a few sorts of first reaction were searched. On a layer those were up to three sorts at what is left of the surface, and one attack on the inhibitor.", "known_errors": "Such calculations failed our test of whether they predict a measured selectivity. A kinetic rule, which we fixed beforehand, turned their energies into a call of growth on one surface, on the other, or with no selectivity. It was right for 22 of 50 published cases (44%), where always saying “no selectivity” is right for 25. Of the 25 selective cases it got 6 and had 3 backwards, and it called 9 of the other 25 selective. Where all the functionals agreed it was right for 19 of 38. On 24 further cases it got 11, as does that same guess. This tests the slabs, the energies and that rule together, and says nothing of any one energy's accuracy. The simpler comparisons of rates that are given here weren't tested themselves, and neither they nor the methods' agreement should be read as a forecast of whether or where a film grows. Each surface is one small, ideal patch, which is taken to stay as it is. A rate is that of the most reactive site that was found, however scarce, so a face with few such sites can seem as reactive as one with many. Steps, grain boundaries, dirt, later reactions, the precursor's decomposition in the gas and the growth of nuclei are left out, so a ratio of first steps' rates isn't a film's selectivity. This method's transition states missed our check against measurements: r²SCAN+rVV10 put 18 of 19, mostly of small molecules on silicon and metals, lower against the gas than experiments do, and was off by 0.38 eV on average (76% of their mean size, or 3.7 decades in a rate at 250 °C), and rev-vdW-DF2 by 0.30 eV (59%). A second check judged r²SCAN+rVV10's mean errors by pass marks that we fixed beforehand. Its measurements are mostly of small molecules, and its desorptions mostly of weakly bound ones, near 200 K. The 55 free-energy barriers to desorption from metals were 22% off, mostly too high, which passes, but is no better than guessing one value for all (rev-vdW-DF2 was 30% off, mostly too low, and misses). Without Au and Ag r²SCAN+rVV10's error is 32%, which would miss. The 31 on bare oxides and graphite were 18% off, which passes (rev-vdW-DF2 was 29% off, and misses). The 20 prefactors of desorption were 1.5 decades off, mostly too high, which only just passes, but is no better than guessing one value for all. The 16 free-energy barriers to a first reaction on metals were 26% off, mostly too low, which misses (rev-vdW-DF2 was 26% off, mostly too low, and misses). The 14 free-energy barriers to a layer's decomposition on metals were 51% off, mostly too high, which misses, and is no better than guessing one value for all (rev-vdW-DF2 was 50% off, and misses). The worst was four times too high, in a perfect layer that left its fragments no free site, and 3 more layers gave no value. The 10 chances that a precursor reacts at a collision were 4.2 decades off, too high in 8, which misses, and is no better than guessing one value for all (rev-vdW-DF2 was 4.0 decades off, too high in 8, and misses). About half of those references are our estimates from the dose that saturates a face, whereas the calculation is for its best site. The 12 chances that H₂ or CH₄ reacts at a collision with a metal were 1.6 decades off, too high in 12, which passes (rev-vdW-DF2 was 1.0 decades off, too high in 10, and passes). The 43 full layers' densities were 27% off, which misses. On metals the outcome was right for 42 of 43 molecules that react on heating, and 18 of 27 that leave whole, which misses. Another 5 of its slowest cases hadn't ended. No rate was checked for a precursor of Mo, Ru or Hf, on a native oxide, or for any precursor on a layer. The SiO₂ slab isn't in its lowest form. The values here count from the slab as it was prepared, unless they say otherwise.", "definitions": "Energies are electronic ones, in eV, with no zero-point term. A binding energy, a top and a reaction energy count from the surface and the molecule apart, and are negative where they lie lower. A reaction's top is its highest saddle, or what stands in for one, and its products may lie higher still. Its barrier is that top above the whole molecule's bound state, as it's given. No barrier was searched between that state and the gas or a path's start, so the desorption barrier is taken as the binding's size. A reaction's values are those of the site where its path was followed, and its product may lie lower at another. A table of the fastest reaction's rates takes each method's own fastest at each temperature. But on a layer each reaction's way in from the gas was followed too, and gives the top where it's the harder step. A layer's loss counts from the intact layer, with any co-reactant apart. It's that of one of the better-held molecules, so a weaker one may go sooner, and the last ones later. A method that has no value for it is given r²SCAN+rVV10's in the fates. Those and the uptakes are a freshly dosed layer's, before any co-reactant. A star marks what is bound to the surface, and ·H a molecule or ligand that has taken up a hydrogen.", "rates": {"about": "Rates are by transition-state theory, from each named method's energies on r²SCAN+rVV10's structures, with a value for each temperature. The spread is the range of the methods' logarithms. rev-vdW-DF2 and optB88-vdW are close kin, so their agreement shows little. Gases are ideal, with their translation, rigid rotation, symmetry number and spin. Calculated vibrations are r²SCAN+rVV10's harmonic ones, of the whole molecule and of the surface's light atoms that it engages. A small imaginary one counts as real, and any under 50 cm⁻¹ is raised to that. Estimated vibrations come from a rule of ours, which turns a gas's rigid motions into soft vibrations and is fitted to calculated ones, so their prefactors are only typical ones. On 919 calculated states, most of them outside that fit, it misses the free energy's thermal part by 12% on average (about 13-fold in a rate at 280 °C), and by far more with bulky ligands, so it's shifted to match a like calculated state where there is one. For a bulky precursor that is bonded or reacting on an insulator's layer, that shift instead comes from fits of ours to how tightly its structure is held, made on about 4,000 calculated states. With each face left out in turn, they miss those states' thermal part by 5% on average (about threefold in a rate at 250 °C). They're less sure in the most crowded states, and at a top that is no saddle. On a conductor's layer the same fits are used, and are less sure, since they were made on insulators. They're corrected there by half of their mean miss on the clean face, for that precursor or else for others. Every site is taken to cover 0.2 nm², to match the calculated one, to ignore its neighbours and to trap each molecule that strikes it while it's empty. Desorption follows from that by detailed balance. “At once” marks a constant over kT/h, about 10¹³ s⁻¹, where this theory fails and no spread is given. A reaction's rate is how fast an unreacted site is converted for good, if that were its only reaction. A product can fall back until its by-product leaves, or until a further step uses it up, which is assumed to take a second. Only the time that a site spends unreacted is counted, so a rate can exceed that step's. A layer's group that leaves as a molecule counts as lost only once it's in the gas. An H atom that splits off an arriving molecule on a metal is assumed not to return. The rate includes the wait for a molecule, so it can't exceed the collisions, and methods that all reach that limit may still differ on the barrier. Tunnelling, other conformers and a weakly bound molecule's free gliding are left out, so the spread isn't the whole error. These are single steps on an ideal face, and not rates of growth.", "celsius": [150, 250, 350], "pressures_Pa": {"precursor": 10, "inhibitor": 100, "co-reactant": 100}}, "surfaces": {"TiN(100)": {"is": "bare TiN(100)", "work_function_eV": {"r²SCAN+rVV10": 2.79}}, "SiO₂": {"is": "amorphous SiO₂ with 4.1 OH per nm²", "note": "This is one patch of 1.5 nm² of one glass, whose sites differ from each other and from other patches'. It has strained small rings, and hollows about 5 Å deep.", "slab's_band_edges_from_the_vacuum_eV": {"r²SCAN+rVV10": {"highest_filled": -8.15, "lowest_empty": -1.93}, "HSE06-D3(BJ)": {"highest_filled": -9.09, "lowest_empty": -1.75}}}}, "precursor_on_the_clean_surfaces": {"TiN(100)": {"cell": "1.16 nm², 104 atoms before the gas, 3×3 k-points and 540 eV", "whole_molecule": {"held_by": "1 bond between its N and the face's Ti and 3 bonds between its O and the face's Ti", "shortest_distances_Å": {"its N to the face's Ti": 1.99, "its O to the face's Ti": 2.03}, "its_most_stretched_bond": "N–O, by 11%", "bader_charge_of_the_bound_molecule_e": -1.47, "binding_energy_eV": {"r²SCAN+rVV10": -2.95, "rev-vdW-DF2": -2.28, "optB88-vdW": -2.58, "spread": "0.67 eV (23%)"}, "vibrations": "calculated", "desorption": {"log10_prefactor_per_second_at_250_C": 20.6, "log10_rate_constant_per_second": {"r²SCAN+rVV10": [-14.1, -7.4, -2.9], "rev-vdW-DF2": [-6.1, -0.9, 2.5], "optB88-vdW": [-9.7, -3.9, 0.1], "spread": [8.0, 6.5]}}}, "fastest_reaction_by_r²SCAN+rVV10_at_250_C": {"equation": "Mo(MeCp)(CO)₂(NO) → O* + C₈H₇MoNO₂*", "doubts": ["Some of these results are doubtful; see the notes after them."], "sort": "scission of its N–O bond", "lengths_at_its_top_Å": {"N–O, parting": 1.73}, "bader_charge_of_the_gas's_atoms_at_its_end_e": -2.4, "reaction_energy_eV": {"r²SCAN+rVV10": -4.46, "rev-vdW-DF2": -3.53, "optB88-vdW": -3.98, "spread": "0.93 eV (21%)"}, "vibrations": "calculated", "log10_prefactor_per_second_at_250_C": 13.2, "notes_on_the_results": {"doubts": ["Its reaction energy is that of a lower form of the product, to which no way was calculated."]}}, "other_reactions": [{"equation": "Mo(MeCp)(CO)₂(NO) → Mo(MeCp)(CO)(NO)* + CO*", "no_result": "DFT followed it, but its top, its product or its rate was unsound, so its values are left out. As calculated it wasn't clearly faster than those that are given, though it might be."}, {"equation": "Mo(MeCp)(CO)₂(NO) → Mo(MeCp)(CO)₂* + NO*", "doubts": ["Some of these results are doubtful; see the notes after them."], "r²SCAN+rVV10": {"reaction_energy_eV": -2.35}, "notes_on_the_results": {"doubts": ["At 250 °C its product mostly falls back.", "Its reaction energy is that of a lower form of the product, to which no way was calculated."]}}]}, "SiO₂": {"cell": "1.45 nm², 101 atoms before the gas, 1×1 k-points and 540 eV", "doubts": ["Some of these results are doubtful; see the notes after them."], "whole_molecule": {"held_by": "2 hydrogen bonds between its O and the face's H", "shortest_distances_Å": {"its O to the face's H": 1.76}, "its_most_stretched_bond": "N–O, by 3%", "bader_charge_of_the_bound_molecule_e": 0.03, "binding_energy_eV": {"r²SCAN+rVV10": -1.17, "rev-vdW-DF2": -1.04, "optB88-vdW": -1.4, "HSE06-D3(BJ)": -1.32, "ωB97M-V": -1.34, "spread": "0.36 eV (31%)"}, "vibrations": "calculated", "desorption": {"log10_prefactor_per_second_at_250_C": 19.3, "log10_rate_constant_per_second": {"r²SCAN+rVV10": [6.5, 9.0, 10.6], "rev-vdW-DF2": [8.1, 10.2, 11.7], "optB88-vdW": [3.7, 6.7, 8.7], "HSE06-D3(BJ)": [4.7, 7.5, 9.4], "ωB97M-V": [4.5, 7.3, 9.2], "spread": [4.4, 3.5, 3.0]}}}, "fastest_reaction_by_r²SCAN+rVV10_at_250_C": {"equation": "O–H* + Mo(MeCp)(CO)₂(NO) → O–Mo(CO)₂(NO)* + MeCpH", "sort": "exchange of its MeCp with the face's O–H", "lengths_at_its_top_Å": {"O–H, parting": 0.98, "H–C, forming": 1.93, "Mo–O, forming": 2.52}, "reaction_energy_with_the_by_product_in_the_gas_eV": {"r²SCAN+rVV10": 0.56, "rev-vdW-DF2": 0.67, "optB88-vdW": 0.36, "HSE06-D3(BJ)": 0.55, "ωB97M-V": 0.63, "spread": "0.31 eV (55%)"}, "desorption_barrier_of_the_by_product_eV": {"r²SCAN+rVV10": 1.0, "rev-vdW-DF2": 0.9, "optB88-vdW": 1.02, "HSE06-D3(BJ)": 0.94, "ωB97M-V": 1.04, "spread": "0.14 eV (14%)"}, "vibrations": "calculated", "log10_prefactor_per_second_at_250_C": 14.2}, "other_reactions": [{"equation": "Mo(MeCp)(CO)₂(NO) → Mo(MeCp)(CO)(NO)* + CO", "doubts": ["Some of these results are doubtful; see the notes after them."], "r²SCAN+rVV10": {"reaction_energy_with_the_by_product_in_the_gas_eV": 0.7}, "notes_on_the_results": {"doubts": ["Another proposed path, which might be lower, came to nothing in DFT."]}}], "notes_on_the_results": {"doubts": ["D3's coefficients for Mo switch near these structures, by a step of about 0.09 eV for each such atom, so HSE06-D3(BJ)'s values are less sure."]}}}, "inhibitor_on_the_clean_surfaces": {"TiN(100)": {"cell": "1.16 nm², 104 atoms before the gas, 3×3 k-points and 510 eV", "whole_molecule": {"held_by": "1 bond between its S and the face's Ti", "shortest_distances_Å": {"its S to the face's Ti": 2.68}, "bader_charge_of_the_bound_molecule_e": -0.04, "binding_energy_eV": {"r²SCAN+rVV10": -1.06, "rev-vdW-DF2": -0.93, "optB88-vdW": -1.07, "spread": "0.14 eV (13%)"}, "vibrations": "calculated", "desorption": {"log10_prefactor_per_second_at_250_C": 17.6, "log10_rate_constant_per_second": {"r²SCAN+rVV10": [6.0, 8.3, 9.8], "rev-vdW-DF2": [7.6, 9.6, 10.8], "optB88-vdW": [5.9, 8.2, 9.7], "spread": [1.7, 1.4, 1.1]}}}, "fastest_reaction_by_r²SCAN+rVV10_at_250_C": {"equation": "BuSH → SBu* + H*, by S–H scission, with the H going to the face's N", "doubts": ["Some of these results are doubtful; see the notes after them."], "sort": "scission of its S–H bond at the face's N", "lengths_at_its_top_Å": {"S–H, parting": 1.55, "H–N, forming": 1.45}, "bader_charge_of_the_gas's_atoms_at_its_end_e": -0.27, "vibrations": "calculated and estimated", "log10_prefactor_per_second_at_250_C": 13.4, "notes_on_the_results": {"doubts": ["By r²SCAN+rVV10 at 250 °C its H could return within a second, so its rate holds only if that H is carried off."]}}, "other_reactions": [{"equation": "BuSH → SBu* + H*, by S–H scission, on the face's metal atoms"}, {"equation": "BuSH → SH* + C₄H₉*"}]}, "SiO₂": {"cell": "1.45 nm², 101 atoms before the gas, 1×1 k-points and 540 eV", "whole_molecule": {"held_by": "2 hydrogen bonds between its S and the face's H", "shortest_distances_Å": {"its S to the face's H": 2.17}, "bader_charge_of_the_bound_molecule_e": 0.09, "binding_energy_eV": {"r²SCAN+rVV10": -0.94, "rev-vdW-DF2": -0.9, "optB88-vdW": -1.14, "HSE06-D3(BJ)": -1.03, "ωB97M-V": -0.94, "spread": "0.24 eV (26%)"}, "vibrations": "calculated", "desorption": {"log10_prefactor_per_second_at_250_C": 17.4, "log10_rate_constant_per_second": {"r²SCAN+rVV10": [7.6, 9.5, 10.8], "rev-vdW-DF2": [8.1, 9.9, 11.1], "optB88-vdW": [5.2, 7.5, 9.1], "HSE06-D3(BJ)": [6.5, 8.6, 10.0], "ωB97M-V": [7.6, 9.5, 10.8], "spread": [2.9, 2.4, 2.0]}}}, "fastest_reaction_by_r²SCAN+rVV10_at_250_C": {"equation": "OH* + BuSH → SBu* + H₂O", "sort": "condensation of its S–H with the face's O–H group", "lengths_at_its_top_Å": {"S–H, parting": 1.68, "Si–O, parting": 1.74, "H–O, forming": 1.16, "Si–S, forming": 2.47}, "desorption_barrier_of_the_by_product_eV": {"r²SCAN+rVV10": 0.2, "rev-vdW-DF2": 0.06, "optB88-vdW": 0.13, "HSE06-D3(BJ)": 0.06, "ωB97M-V": 0.17, "spread": "0.14 eV (70%)"}, "vibrations": "calculated", "log10_prefactor_per_second_at_250_C": 11.9}, "other_reactions": [{"equation": "BuSH → SBu* + H*, by S–H scission, opening one of the face's Si–O bonds", "notes_on_the_results": {"doubts": ["At 250 °C its product mostly falls back.", "A path with a saddle 0.12 eV lower was passed over, for its poorer product or its other stages."]}}]}}, "inhibitor_layers": {"TiN(100)": {"form": "a layer of C₄H₉S from BuSH, held by S–Ti bonds (BuSH → C₄H₉S* + ½ H₂)", "doubts": ["Some of these results are doubtful; see the notes after them."], "molecules_in_the_cell": 10, "molecules_per_nm2": 5.6, "height_Å": 7.6, "bonds_to_the_face": {"S–Ti": {"for_each_molecule": 1.8, "mean_Å": 2.59}}, "share_of_the_face_hidden_from_above": 1.0, "widest_opening_from_above_Å": 0.1, "widest_opening_with_one_missing_Å": 0.3, "energy_of_adding_the_first_eV": {"r²SCAN+rVV10": -1.57, "rev-vdW-DF2": -1.33, "optB88-vdW": -1.49, "spread": "0.24 eV (15%)"}, "loss_by_heat": {"equation": "C₄H₉S* → C₄H₉* + S*", "doubts": ["Like thiolates on this face pass their alkyl to a neighbour's S, over far lower tops. No such path was calculated here, so the layer may go sooner than this.", "Some of these results are doubtful; see the notes after them."], "reaction_energy_eV": {"r²SCAN+rVV10": 2.25, "rev-vdW-DF2": 2.47, "optB88-vdW": 2.38, "spread": "0.22 eV (10%)"}, "vibrations": "calculated and estimated", "notes_on_the_results": {"doubts": ["By r²SCAN+rVV10 at 250 °C its product mostly falls back, so its rate of crossing is an upper limit on its decomposing by this path.", "A stretch of its way has no located saddle, and a higher one may lie there.", "In C₄H₉S* → C₄H₉* + S* nothing was followed to the gas. Its products lie where the path ended, which may be far above their lowest places. So the molecule may decompose nearly as fast as it crosses that top.", "The layer is crowded, in that its weakest molecule gains up to 0.6 eV less than a lone one in r²SCAN+rVV10. Any one molecule's loss can relieve that, so a fast loss may only thin the layer."]}}, "loss_by_H₂": {"equation": "C₄H₉S* + H₂ → BuSH + H* (one of its paths)", "doubts": ["Some of these results are doubtful; see the notes after them."], "vibrations": "calculated", "notes_on_the_results": {"doubts": ["A stretch of its way has no located saddle, and a higher one may lie there.", "This is of H₂'s binding. No bound state of the whole molecule was found.", "The layer is crowded, in that its weakest molecule gains up to 0.6 eV less than a lone one in r²SCAN+rVV10. Any one molecule's loss can relieve that, so a fast loss may only thin the layer."]}}, "notes_on_the_results": {"doubts": ["The program warned of the cell with 8 molecules (density in vacuum).", "The program warned of the cell with 10 molecules (density in vacuum).", "The program warned of the cell with 11 molecules (density in vacuum)."]}}, "SiO₂": {"form": "a layer of C₄H₉S from BuSH, held by S–Si bonds, in place of some of the face's OH (BuSH + OH* → C₄H₉S* + H₂O)", "molecules_in_the_cell": 5, "molecules_per_nm2": 3.4, "height_Å": 3.5, "bonds_to_the_face": {"S–Si": {"for_each_molecule": 1.0, "mean_Å": 2.11}}, "share_of_the_face_hidden_from_above": 0.94, "widest_opening_from_above_Å": 1.6, "widest_opening_with_one_missing_Å": 2.4, "face's_protons_left_in_the_cell": {"O–H": 1}, "energy_of_adding_the_first_eV": {"r²SCAN+rVV10": 0.24, "rev-vdW-DF2": 0.19, "optB88-vdW": 0.06, "HSE06-D3(BJ)": 0.06, "ωB97M-V": 0.2, "spread": "0.18 eV (75%)"}, "notes_on_the_results": {"doubts": ["By r²SCAN+rVV10 this form wouldn't be taken up in 100 s at 100 Pa and then stay for a second, between 100 and 300 °C, so the layer may not form.", "At 200 °C, with the inhibitor at 100 Pa and what it gives off at 0.1 Pa, this layer's free energy is about 1.7 eV a cell above that of the clean face, by r²SCAN+rVV10 and a lone molecule's thermal terms. So it would fill only with more of the inhibitor, or less of that gas."]}}}, "precursor_on_a_full_layer": {"TiN(100)": {"cell": "1.78 nm², with 300 atoms in the slab and its layer, 2×2 k-points and a cutoff of 540 eV", "not_searched": ["The clean face's reaction Mo(MeCp)(CO)₂(NO) → Mo(MeCp)(CO)₂* + NO* wasn't searched here.", "The clean face's reaction Mo(MeCp)(CO)₂(NO) → Mo(MeCp)(CO)(NO)* + CO* wasn't searched here."], "whole_molecule": {"held_by": "no bond or hydrogen bond, going by distances", "shortest_distances_Å": {"its H to an inhibitor's H": 2.14}, "height_of_its_Mo_above_the_undisturbed_layer's_highest_heavy_atom_Å": 3.9, "bader_charge_of_the_bound_molecule_e": -0.01, "binding_energy_eV": {"r²SCAN+rVV10": -0.43, "rev-vdW-DF2": -0.38, "optB88-vdW": -0.59, "spread": "0.21 eV (49%)"}, "vibrations": "estimated", "desorption": {"log10_rate_constant_per_second": {"r²SCAN+rVV10": ["at once", "at once", "at once"], "rev-vdW-DF2": ["at once", "at once", "at once"], "optB88-vdW": [12.2, "at once", "at once"]}}}, "notes_on_the_results": {"doubts": ["The search met a form of the layer that lies 0.61 eV below the one that it was given, and its energies count from that."]}}, "SiO₂": "It wasn't calculated, since this layer isn't shown to stay at any of these temperatures, by any of the methods."}, "precursor_on_a_layer_with_one_molecule_missing": {"TiN(100)": {"cell": "1.78 nm², with 286 atoms in the slab and its layer, 2×2 k-points and a cutoff of 540 eV", "not_searched": ["The clean face's reaction Mo(MeCp)(CO)₂(NO) → Mo(MeCp)(CO)₂* + NO* wasn't searched here.", "The clean face's reaction Mo(MeCp)(CO)₂(NO) → Mo(MeCp)(CO)(NO)* + CO* wasn't searched here."], "whole_molecule": {"held_by": "no bond or hydrogen bond, going by distances", "shortest_distances_Å": {"its O to an inhibitor's H": 2.46}, "height_of_its_Mo_above_the_undisturbed_layer's_highest_heavy_atom_Å": 2.1, "bader_charge_of_the_bound_molecule_e": -0.02, "binding_energy_eV": {"r²SCAN+rVV10": -0.58, "rev-vdW-DF2": -0.48, "optB88-vdW": -0.75, "spread": "0.27 eV (47%)"}, "vibrations": "estimated", "desorption": {"log10_rate_constant_per_second": {"r²SCAN+rVV10": [12.3, "at once", "at once"], "rev-vdW-DF2": ["at once", "at once", "at once"], "optB88-vdW": [10.3, 11.8, 12.7]}}}, "fastest_reaction_by_r²SCAN+rVV10_at_250_C": {"equation": "Mo(MeCp)(CO)₂(NO) → O* + C₈H₇MoNO₂*", "doubts": ["Some of these results are doubtful; see the notes after them."], "sort": "scission of its N–O bond", "lengths_at_its_top_Å": {"N–O, parting": 1.77}, "reaction_energy_eV": {"r²SCAN+rVV10": -0.07, "rev-vdW-DF2": 0.59, "optB88-vdW": -0.03, "spread": "0.66 eV"}, "vibrations": "estimated", "log10_prefactor_per_second_at_250_C": 8.9, "notes_on_the_results": {"doubts": ["Its saddle wasn't followed down to the reactants and the products.", "The search met a form of the layer that lies 0.19 eV below the one that it was given, and its energies count from that."]}}, "other_reactions": [{"equation": "[C₄H₉S]* + Mo(MeCp)(CO)₂(NO) → [C₄H₉S]Mo(MeCp)(CO)(NO)* + CO, where the inhibitor's group is in square brackets", "doubts": ["Some of these results are doubtful; see the notes after them."], "r²SCAN+rVV10": {"reaction_energy_with_the_by_product_in_the_gas_eV": 0.81}, "notes_on_the_results": {"doubts": ["Its saddle wasn't followed down to the reactants and the products.", "The search met a form of the layer that lies 0.19 eV below the one that it was given, and its energies count from that.", "Other bonds changed too, or an inhibitor was pushed up, and the energies include that."]}}], "notes_on_the_results": {"doubts": ["The search met a form of the layer that lies 0.19 eV below the one that it was given, and its energies count from that."]}}, "SiO₂": "It wasn't calculated, since this layer isn't shown to stay at any of these temperatures, by any of the methods."}, "comparison": {"about": "These are calculated steps on ideal slabs, and no forecast of whether or where a film grows, even where the methods agree. A rule that we built on such steps called 22 of 50 published cases of selective deposition rightly (44%), where always saying “no selectivity” gets 25. What follows comes from the same states as the rates above. The precursor's uptake is how often an empty site gains it for at least a second. Where the bound molecule stays that long, every collision is assumed to count, less any that a calculated saddle before that state turns back. Otherwise it's the collisions times the chance of its likeliest reaction that leaves its central atom there. It has a range where a product can fall back or carry that atom off, or where the whole molecule, if it ignored its neighbours, would fill most sites but leaves within a second, as the further step that uses that state up takes a second or no time. Where r²SCAN+rVV10 has a by-product leave within that second, its calculated exit is the further step, and gives no range. By our own criterion the inhibitor stays where a lone molecule takes the layer's form within 100 s at 100 Pa, and then can't return to the gas within a second. A form that loses an H to a metal, or an acidic one to a bare metallic nitride's N or a metal's adsorbed O (whose hop to the metal is assumed), stays instead unless it's over 0.2 eV uphill in free energy, with that H adsorbed or gone as H₂ at 0.1 Pa, and always where we lack the H's energy. The layer is then taken to be complete, unless heat removes one of its molecules, or takes one over the top of a scission on a metal (other than a β hydrogen's), within a second, which may only thin it, and the precursor then has no rate. Nor has it where a form that wouldn't last crosses such a top, or loses one of two fragments other than H, sooner than it returns to the gas. Otherwise, where no form stays the surface is taken to be clean, though a few molecules may still break there, and where only another form does, whose layer wasn't calculated, the precursor has no rate. A layer is full by our own cut-off on what a further molecule gains, and a missing molecule's site is as it was before the inhibitor came. Further bonds, cross-links and reactions of a molecule's leftover ligands are left out, and only a few sorts of loss were searched. A form that has given off a by-product is assumed not to return, though on a hydroxylated oxide it might, by taking a neighbouring OH's proton.", "the_inhibitor's_fate": {"TiN(100)": {"note": "These leave out a possible way of decomposing, which wasn't searched.", "r²SCAN+rVV10": ["stays", "stays", "stays"], "rev-vdW-DF2": ["stays", "stays", "stays"], "optB88-vdW": ["stays", "stays", "stays"]}, "SiO₂": {"r²SCAN+rVV10": ["reacts too slowly to stay", "reacts too slowly to stay", "reacts too slowly to stay"], "rev-vdW-DF2": ["reacts too slowly to stay", "reacts too slowly to stay", "reacts too slowly to stay"], "optB88-vdW": ["reacts too slowly to stay", "reacts too slowly to stay", "reacts too slowly to stay"], "HSE06-D3(BJ)": ["reacts too slowly to stay", "reacts too slowly to stay", "reacts too slowly to stay"], "ωB97M-V": ["reacts too slowly to stay", "reacts too slowly to stay", "reacts too slowly to stay"]}}, "log10_of_the_precursor's_uptake_on_TiN(100)_over_that_on_SiO₂": {"without the inhibitor": {"r²SCAN+rVV10": [13.4, 11.8, 10.7], "rev-vdW-DF2": [15.3, 13.4, 12.0], "optB88-vdW": ["0.0 to 11.1", 9.9, 9.1], "spread": [15.3, 3.5, 2.9]}}, "at_250_C": {"the inhibitor": "By r²SCAN+rVV10, on TiN(100) the inhibitor stays, and on SiO₂ it reacts too slowly to stay. On TiN(100) the layer's form lasts only if the H that it loses is carried off. On TiN(100) the layer may decompose far sooner than calculated, by a scission that wasn't searched.", "without the inhibitor": "By r²SCAN+rVV10, on TiN(100) the precursor binds by 3.0 eV and stays, and is assumed to be taken up at every collision, which is an upper limit, as any barrier on its way in is left out. On SiO₂ the precursor is taken up by reacting (O–H* + Mo(MeCp)(CO)₂(NO) → O–Mo(CO)₂(NO)* + MeCpH), at about 10^-8 s⁻¹. Its calculated uptake is at least tenfold faster on TiN(100) by all 3 methods."}}, "run_times": {"about": "Measured hours of all the calculations that this pair draws on, most of which other records share. A card is a GPU.", "programs": ["dft", "dft", "PET-MAD-S 1.6.0", "dft-python", "simple-dftd3 1.7"], "r²SCAN+rVV10": {"core_hours": 2794.81}, "rev-vdW-DF2": {"core_hours": 235.47}, "optB88-vdW": {"core_hours": 285.68}, "HSE06-D3(BJ)": {"core_hours": 37.67, "card_hours": 0.09}, "ωB97M-V": {"core_hours": 149.59, "card_hours": 0.16}, "searches, and other runs": {"core_hours": 1089.79, "card_hours": 0.27}}}